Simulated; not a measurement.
{"formula": "Mn2MoAl", "space_group": "Fm-3m", "property": "optical response and colour of a metal", "method": {"name": "r²SCAN", "program": "dft", "known_error": "In our tests on 21 metals, its reflectance near 633 nm missed the measured one by 4 percentage points in the median, but by 19 to 28 in copper, TiN and AuAl₂, and in an earlier test by 38 in VN."}, "notes": ["The spectrum is that of independent particles, without local fields or spin–orbit coupling. The free electrons' damping isn't calculated, but taken as 0.1 eV. The transitions between bands are smeared by 0.1 eV, and their lifetimes, which would smooth peaks and dips, are left out.", "A reflectance is a flat surface's at normal incidence, and the colour is that of its mirror reflection in daylight. They and ε are means over polarisations. The film is free-standing and has that mean ε, and the sunlight is AM1.5G. The sphere is far smaller than the wavelength, and a value for a range is a mean over photon energy. The dip is the lowest clear local minimum from 390 to 750 nm, and its place is only rough.", "These are the figures of the magnetic order that is given, and can change much with that order. The plasma energy and colour can be far off if the moments are false.", "The lowest plasmon is taken as the first energy at which ε₁ rises through zero with an ε₂ under 2, or under 5 if that zero is sharp. The strongest peak of energy loss can lie far higher. Over 8 eV ε₁ often grazes zero, so the plasmon can be many eV wide, and another zero could have counted. Its energy hasn't been tested against measurement.", "The remaining notes are on the crystal's structure and ground state.", "r²SCAN can give a metal moments that are too large, or that the real one lacks, and can choose the wrong order.", "r²SCAN's large moments on Mn made several metals' volumes over 5% too large in our tests."], "values": {"unscreened_plasma_energy_of_free_electrons_eV": 3.29, "lowest_plasmon_eV": 17.85, "interband_onset_eV": null, "reflectance_percent": {"450 nm": 50, "550 nm": 51, "633 nm": 47, "650 nm": 48}, "permittivity_at_633_nm": {"ε1": 8.9, "ε2": 18}, "dip_in_reflectance": {"wavelength_nm": 620, "reflectance_percent": 46}, "interband_ε2": {"0.5 eV": 24, "0.75 eV": 28, "1 eV": 23, "1.25 eV": 23, "1.5 eV": 21, "2 eV": 17, "3 eV": 21, "5 eV": 9.3}, "colour_CIELAB": {"L*": 76, "a*": -3, "b*": -1, "C*": 3}, "sunlight_absorbed_by_an_opaque_piece_percent": 49, "daylight_through_a_10_nm_film_percent": 21, "absorption_of_a_small_sphere_in_water_um2_per_um3": {"400 to 700 nm": 9.7, "700 to 1350 nm": 4.4}, "mean_interband_ε2_from_800_to_2500_nm": 24}, "structure": {"cell": {"a": 6.141}, "sites": [["Mn", "8c", 0.25, 0.25, 0.25], ["Mo", "4a", 0, 0, 0], ["Al", "4b", 0.5, 0.5, 0.5]], "relaxed_in": "r²SCAN", "starting_structure": "a calculated one from the Open Quantum Materials Database"}, "ground_state": {"method": "r²SCAN", "program": "dft", "energy_above_hull_meV_per_atom": 73, "magnetic_order": "ferrimagnetic"}, "notes_on_the_results": {"notes": ["The mean ε₁ first rises through zero at 0.53 eV, but with an ε₂ of 31 that is too damped to count as a plasmon. The lowest zero that is sharp, or has little loss, is the plasmon at 17.85 eV.", "Up to 8 eV, the mean ε₂ of the transitions between bands has local peaks of 29 at 0.8 eV and 22 at 3.1 eV. It is already over 1 at 0.3 eV, the lowest energy that is looked at, so no onset is given. A clear window, in which it stays under 1 just above the plasmon, is looked for only where the plasmon lies under 5 eV.", "The absorption of a small sphere of it in water has no strong, clear peak between 0.5 and 5 eV, but rises to 57 μm² per μm³ by 5 eV. The sphere's plasmon needs ε₁ near −3.5 and a small ε₂."]}, "run_times": {"this_property": ["r²SCAN single point with independent-particle optics (4 atoms, 15×15×15 k-mesh, 61 bands, k·p interpolation between the k-points, spin-polarised): 56 s on 4 vCPUs (AMD EPYC)."]}}